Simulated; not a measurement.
{"formula": "YbMnIrGe2", "space_group": "I-4m2", "property": "relaxed structure and formation energy", "method": {"name": "r²SCAN", "program": "dft", "known_error": "On magnetic metals in our tests, it missed measured formation enthalpies by 0.08 eV per atom and volumes by 2% on average. Its competing phases and elements may have used any of our builds. Put on one zero, their energies agreed within 0.13 meV per atom in nine of ten, but about one magnetic run in fifty ended in another state."}, "notes": ["A learned potential took the relaxation's first steps, and DFT finished it. No distortion of lower symmetry was looked for, except any that an order of spins or orbitals brings, so the crystal may be unstable against one.", "The hull is built from a list of measured and predicted phases of these elements, in the same method. Most of those were relaxed by a learned potential and then loosely by DFT, which in a few left the potential's cell as it was.", "In our tests the cohesive energies of 22 transition metals missed by 0.4 eV per atom on average, and a compound carries its elements' errors in proportion.", "The states at the Fermi level are averaged over about 0.1 eV.", "The formation energy is relative to fcc Yb, antiferromagnetic δ-Mn (lower in r²SCAN than its usual form), fcc Ir and diamond Ge.", "Our list of phases has no other structure of this formula, so none was compared.", "r²SCAN binds trivalent Yb too weakly, by about 0.6 eV for each Yb atom beyond its usual error, and divalent YbCl₂ by 0.4, in our tests against measurement. It also puts Yb's filled 4f levels too high, which narrows the gap of a compound of divalent Yb or closes it.", "r²SCAN can give a metal moments that are too large, or that the real one lacks, and can choose the wrong order."], "caution": "Some of these results are doubtful; see the notes after them.", "structure": {"cell": {"a": 4.019, "c": 10.83}, "sites": [["Yb", "2a", 0, 0, 0], ["Mn", "2c", 0, 0.5, 0.25], ["Ir", "2d", 0, 0.5, 0.75], ["Ge", "4e", 0, 0, 0.3844]], "relaxed_in": "r²SCAN", "before_relaxation": {"source": "a calculated one from the Open Quantum Materials Database", "space_group": "I-4m2", "cell": {"a": 4.031, "c": 10.825}, "sites": [["Yb", "2a", 0, 0, 0], ["Mn", "2c", 0, 0.5, 0.25], ["Ir", "2d", 0, 0.5, 0.75], ["Ge", "4e", 0, 0, 0.3819]]}}, "values": {"formation_energy_eV_per_atom": -0.684, "energy_above_hull_meV_per_atom": 0, "cohesive_energy_eV_per_atom": 4.71, "band_gap_eV": 0.0, "states_at_fermi_level_per_eV_per_atom": 0.86, "unenhanced_sommerfeld_coefficient_mJ_per_K2_per_mol_of_atoms": 2.04, "density_g_per_cm3": 10.74, "volume_Å3_per_atom": 17.49, "magnetic_order": "ferrimagnetic", "kind_of_order_is_decided_in_this_method": true, "net_moment_μB_per_formula_unit": 0.15, "formation_energy_with_spin_orbit_eV_per_atom": -0.687, "band_gap_with_spin_orbit_eV": 0.0, "states_at_fermi_level_with_spin_orbit_per_eV_per_atom": null, "dimensions_of_bonding": 3, "is_polar": false, "nearest_neighbours_Å": {"Ir–Ge": 2.48, "Mn–Ge": 2.48, "Yb–Ge": 3.1}, "neighbours": {"Yb": "8 Ge at 3.10 Å, 4 Mn at 3.37 Å and 4 Ir at 3.37 Å", "Mn": "4 Ge at 2.48 Å, 4 Ir at 2.84 Å and 4 Yb at 3.37 Å", "Ir": "4 Ge at 2.48 Å, 4 Mn at 2.84 Å and 4 Yb at 3.37 Å", "Ge": "2 Mn at 2.48 Å, 2 Ir at 2.48 Å, 1 Ge at 2.50 Å and 4 Yb at 3.10 Å"}, "lowest_mixture_of_other_formulas": [{"formula": "YbIr2Ge2", "space_group": "I4/mmm", "share_of_atoms": 0.5, "formation_energy_eV_per_atom": -0.782, "structure_is_by_analogy": true}, {"formula": "YbMn2Ge2", "space_group": "I4/mmm", "share_of_atoms": 0.5, "formation_energy_eV_per_atom": -0.552, "structure_is_from": "the Materials Project"}], "energy_above_that_mixture_meV_per_atom": -17}, "notes_on_the_results": {"notes": ["The values with spin–orbit coupling rest on a further run, with no atom moved and the spins started along c. All the others leave it out. The states vary steeply with energy near the Fermi level, so their average can be far from the density at that level itself.", "The relaxed crystal is itself among the listed phases, one from OQMD.", "In its magnetic order, a distortion shifts atoms by up to 0.01 Å, which is averaged out in the structure that is given."]}, "run_times": {"relaxation_and_ground_state": ["The learned potential PET-OMat, first guess at the structure, which DFT may not use (5 atoms): 15 s on 4 vCPUs (AMD EPYC).", "r²SCAN single point, 7 runs (spin-polarised): from 14 s (5 atoms, 400 k-points, light settings) to 66 s (10 atoms, 200 k-points, light settings) on 4 vCPUs (Intel Xeon), summing to 3.5 min.", "r²SCAN single point, 3 runs (10 atoms, spin-polarised): from 11 s (288 k-points, light settings) to 53 s (540 k-points) on 16 vCPUs, summing to 1.7 min.", "r²SCAN relaxation (5 atoms, 512 k-points, spin-polarised, 6 steps): 47 s on 4 vCPUs (Intel Xeon).", "r²SCAN relaxation (10 atoms, 240 k-points, spin-polarised, 4 steps): 42 s on 16 vCPUs (Intel Xeon).", "r²SCAN single point with band energies (10 atoms, 540 k-points, bands at 314 k-points, spin-polarised): 2.2 min on 16 vCPUs (Intel Xeon).", "r²SCAN single point with density of states (10 atoms, 135 k-points, 1,080-point k-mesh for the density of states, spin-polarised): 56 s on 16 vCPUs (Intel Xeon).", "r²SCAN+SOC single point with density of states (10 atoms, 135 k-points, 1,080-point k-mesh for the density of states): 1.9 min on 16 vCPUs (AMD EPYC).", "Together these used 2.3 vCPU-hours."]}}